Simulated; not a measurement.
{"formula": "SrMnAl11", "space_group": "C2/m", "property": "electric field gradients and quadrupole couplings", "method": {"name": "r²SCAN", "program": "dft", "known_error": "In our tests on 74 crystals, none a known magnet or with a U, 83 quadrupole couplings lay typically 10% from the measured ones, but small ones can be far off, and in four salts with nearly degenerate d orbitals Fe's Mössbauer splittings were mostly 1.6 to 3 times too large."}, "notes": ["The gradients are for atoms at rest. Vzz is the tensor's principal value of largest size. A coupling is the size of eQVzz/h, for the isotope's tabulated quadrupole moment Q (Stone, IAEA, INDC(NDS)-0833, 2021). A site's number counts its element's sites in the structure's order.", "The gradients are those of the magnetic state, whose order, uneven filling of the orbitals or slight distortion can give a site a gradient or an asymmetry that the structure's symmetry forbids. Where it makes a site's atoms differ, the largest is given. An NQR line leaves out the hyperfine field of that order, which would split it.", "The remaining notes are on the crystal's structure and ground state.", "r²SCAN can give a metal moments that are too large, or that the real one lacks, and can choose the wrong order."], "caution": "Some of these results are doubtful; see the notes after them.", "structure": {"cell": {"a": 5.235, "b": 12.893, "c": 7.193, "beta": 110.56}, "sites": [["Sr", "2a", 0, 0, 0], ["Mn", "2d", 0, 0.5, 0.5], ["Al", "2c", 0, 0, 0.5], ["Al", "4e", 0.25, 0.25, 0], ["Al", "8j", 0.1108, 0.3873, 0.2361], ["Al", "8j", 0.1884, 0.1746, 0.3606]], "relaxed_in": "r²SCAN", "starting_structure": "a calculated one from the Alexandria database"}, "values": {"sites": {"Sr": {"Vzz_1e21_V_per_m2": -2.31, "asymmetry": 0.2, "isotope": "87Sr", "quadrupole_coupling_size_MHz": 17.1, "highest_NQR_line_MHz": 2.83}, "Mn": {"Vzz_1e21_V_per_m2": 1.5, "asymmetry": 0.02, "isotope": "55Mn", "quadrupole_coupling_size_MHz": 12.0, "highest_NQR_line_MHz": 3.59}, "Al1": {"Vzz_1e21_V_per_m2": -2.31, "asymmetry": 0.23, "Vzz_axis": "along a (towards a neighbouring Mn)", "isotope": "27Al", "quadrupole_coupling_size_MHz": 8.2, "highest_NQR_line_MHz": 2.44}, "Al2": {"Vzz_1e21_V_per_m2": 0.96, "asymmetry": 0.27, "Vzz_axis": "at 88° to its shortest bond (to Al)", "isotope": "27Al", "quadrupole_coupling_size_MHz": 3.41, "highest_NQR_line_MHz": 1.01}, "Al3": {"Vzz_1e21_V_per_m2": 1.81, "asymmetry": 0.77, "Vzz_axis": "at 86° to its shortest bond (to Mn)", "isotope": "27Al", "quadrupole_coupling_size_MHz": 6.42, "highest_NQR_line_MHz": 1.76}, "Al4": {"Vzz_1e21_V_per_m2": -1.46, "asymmetry": 0.76, "Vzz_axis": "at 41° to its shortest bond (to Al)", "isotope": "27Al", "quadrupole_coupling_size_MHz": 5.19, "highest_NQR_line_MHz": 1.43}}}, "ground_state": {"method": "r²SCAN", "program": "dft", "energy_above_hull_meV_per_atom": 41, "magnetic_order": "antiferromagnetic"}, "notes_on_the_results": {"notes": ["By Löwdin's projections, Al1's p orbital along the axis of Vzz holds 0.84 electrons, and the two across it 0.71 each on average; Al3's p orbital along the axis of Vzz holds 0.67 electrons, and the two across it 0.74 each on average; Al4's p orbital along the axis of Vzz holds 0.76 electrons, and the two across it 0.65 each on average. These counts move charge from anions to cations, so they compare only between sites with like neighbours, and to about 0.03 electron. In our tests an imbalance of under 0.2 electron followed the gradient poorly.", "At Sr and Mn, a coarser mesh of k-points may change the gradient by up to a quarter, or by 0.04 × 10²¹ V/m² where it is small."]}, "run_times": {"this_property": ["r²SCAN single point with electric field gradients, 2 runs (26 atoms, spin-polarised): 21 s (108 k-points) and 31 s (240 k-points) on 16 vCPUs (AMD EPYC).", "r²SCAN single point (26 atoms, 210 k-points, spin-polarised): 44 s on 16 vCPUs (AMD EPYC).", "Together these used 26 vCPU-minutes."]}}